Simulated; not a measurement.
{"formula": "Mn4SnH2Si4B2O18", "space_group": "P-1", "property": "band gap and magnetic moments under pressure", "method": {"name": "r²SCAN+U (U = 1.7 eV on Mn), from cells of slightly less and more volume with the shape and atoms relaxed, at 0 K", "program": "dft", "known_error": "In our tests of r²SCAN on nine mostly stiff crystals without moments, the gap's dE/d ln V was on average 1.0 eV from the measured one and its dE/dP 7 meV per GPa, though a soft crystal's error per GPa can be many times that, and those tests say nothing of a magnet's slopes."}, "notes": ["The slopes leave out spin–orbit coupling, which can change them.", "The remaining notes are on the crystal's structure and ground state.", "In our tests on oxides of divalent Mn or Ni, the gap in r²SCAN with a U was mostly too narrow, by up to 1.8 eV.", "r²SCAN+U can choose the wrong magnetic order, or give one to a crystal that really has none."], "caution": "Some of these results are doubtful; see the notes after them.", "values": {"gap_slope_with_pressure_meV_per_GPa": -8.5, "gap_slope_with_log_volume_eV": 0.99, "least_direct_gap_slope_with_log_volume_eV": 0.23, "log_moment_slope_with_log_volume": 0.05, "hydrostatic_bulk_modulus_GPa": 116}, "structure": {"cell": {"a": 6.99, "b": 7.37, "c": 7.678, "alpha": 78.27, "beta": 62.97, "gamma": 76.93}, "sites": [["Mn", "2i", 0.0415, 0.2878, 0.2638], ["Mn", "2i", 0.4547, 0.7234, 0.7357], ["Sn", "1a", 0, 0, 0], ["H", "2i", 0.3291, 0.9516, 0.3412], ["Si", "2i", 0.246, 0.6743, 0.2226], ["Si", "2i", 0.3168, 0.3269, 0.7572], ["B", "2i", 0.1795, 0.1239, 0.5686], ["O", "2i", 0.0239, 0.7472, 0.4101], ["O", "2i", 0.1464, 0.9571, 0.709], ["O", "2i", 0.1574, 0.2204, 0.963], ["O", "2i", 0.2495, 0.55, 0.734], ["O", "2i", 0.2507, 0.8052, 0.0223], ["O", "2i", 0.2824, 0.4552, 0.2065], ["O", "2i", 0.2815, 0.0839, 0.3606], ["O", "2i", 0.3332, 0.2291, 0.5765], ["O", "2i", 0.4354, 0.7254, 0.2639]], "relaxed_in": "r²SCAN+U (U = 1.7 eV on Mn)", "starting_structure": "a measured one from the Crystallography Open Database"}, "ground_state": {"method": "r²SCAN+U", "program": "dft", "energy_above_hull_meV_per_atom": 0, "band_gap_eV": 3.51, "band_gap_with_spin_orbit_eV": 3.51, "magnetic_order": "ferrimagnetic"}, "notes_on_the_results": {"notes": ["With 2% less and more volume (steps of 0.02 in ln V), and the shape and atoms relaxed, in the same magnetic order, the pressure changes by +2.42 and −2.22 GPa, which is a bulk modulus of 116 GPa. Each 1% of volume changes a by 0.21%, b by 0.38% and c by 0.39%, and the angles too.", "The r²SCAN+U gap changes by −18 meV when squeezed and by +22 meV when stretched, so dE/d ln V is 0.99 eV and dE/dP is −8.5 meV per GPa.", "The least direct gap changes by −4 meV when squeezed and by +5 meV when stretched, so its dE/d ln V is 0.23 eV and its dE/dP is −2.0 meV per GPa.", "The integral of the spin density's size, which is 0.63 μB per atom, changes by −0.10% when squeezed and by +0.10% when stretched, so d ln m/d ln V is 0.05.", "A slope of under 1 eV in the volume is within the method's error, so even its sign is unsure.", "The remaining notes are on the crystal's structure and ground state.", "Its opposed Mn moments are equal, as in an antiferromagnet, and it counts as ferrimagnetic only because no symmetry relates their sites."]}, "run_times": {"this_property": ["r²SCAN+U relaxation in a fixed cell, 9 runs (31 atoms, 120 k-points, spin-polarised): from 55 s (3 steps) to 2.0 min (6 steps) on 16 vCPUs (AMD EPYC), summing to 14 min.", "r²SCAN+U single point with band energies, 3 runs (31 atoms, 120 k-points, spin-polarised): from 34 s (bands at 39 k-points) to 57 s (bands at 79 k-points) on 16 vCPUs (AMD EPYC), summing to 2.2 min.", "Together these used 4.4 vCPU-hours."]}}